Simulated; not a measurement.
{"formula": "NbMo3B4", "space_group": "Amm2", "property": "relaxed structure and formation energy", "method": {"name": "r²SCAN", "program": "dft", "known_error": "On alloys and other crystals with few anions or none in our tests, it missed measured formation enthalpies by 0.05 eV per atom and volumes by 1.5% on average. Its competing phases and elements may have used any of our builds. Put on one zero, their energies agreed within 0.13 meV per atom in nine of ten, but about one magnetic run in fifty ended in another state."}, "notes": ["A learned potential took the relaxation's first steps, and DFT finished it. No distortion of lower symmetry was looked for, except any that an order of spins or orbitals brings, so the crystal may be unstable against one.", "The hull is built from a list of measured and predicted phases of these elements, in the same method. Most of those were relaxed by a learned potential and then loosely by DFT, which in a few left the potential's cell as it was.", "In our tests the cohesive energies of 22 transition metals missed by 0.4 eV per atom on average, and a compound carries its elements' errors in proportion.", "The states at the Fermi level are averaged over about 0.1 eV.", "A label such as Mo1 counts that element's sites, in the structure's order.", "The formation energy is relative to bcc Nb, bcc Mo and α-rhombohedral B.", "Our list of phases has no other structure of this formula, so none was compared.", "The relaxed crystal is itself among the listed phases, one from the Materials Project."], "values": {"formation_energy_eV_per_atom": -0.603, "energy_above_hull_meV_per_atom": 7, "cohesive_energy_eV_per_atom": 6.61, "band_gap_eV": 0.0, "states_at_fermi_level_per_eV_per_atom": 0.38, "unenhanced_sommerfeld_coefficient_mJ_per_K2_per_mol_of_atoms": 0.9, "density_g_per_cm3": 8.34, "volume_Å3_per_atom": 10.56, "magnetic_order": "none", "dimensions_of_bonding": 3, "is_polar": true, "nearest_neighbours_Å": {"B–B": 1.84, "Mo–B": 2.32, "Nb–B": 2.36}, "neighbours": {"Nb": "7 B (4 at 2.36, 2 at 2.38 and 1 at 2.51 Å), 8 Mo (4 at 2.86, 2 at 2.94 and 2 at 3.10 Å) and 2 Nb at 3.19 Å", "Mo1": "7 B (4 at 2.33, 2 at 2.37 and 1 at 2.53 Å), 8 Mo (4 at 2.85, 2 at 2.91 and 2 at 3.19 Å) and 2 Nb at 3.10 Å", "Mo2": "7 B at 2.32 to 2.54 Å, 7 Mo at 2.85 to 3.19 Å and 3 Nb (2 at 2.86 and 1 at 2.94 Å)", "B1": "2 B at 1.86 Å (114° apart), 4 Mo at 2.35 Å and 3 Nb (2 at 2.38 and 1 at 2.51 Å)", "B2": "2 B at 1.84 Å (113° apart) and 7 Mo (4 at 2.32, 2 at 2.37 and 1 at 2.53 Å)", "B3": "2 B at 1.84 and 1.86 Å (114° apart), 5 Mo (2 at 2.33, 2 at 2.36 and 1 at 2.54 Å) and 2 Nb at 2.36 Å"}, "lowest_mixture_of_other_formulas": [{"formula": "MoB", "space_group": "I4_1/amd", "share_of_atoms": 0.5, "formation_energy_eV_per_atom": -0.525, "structure_is_from": "the Materials Project"}, {"formula": "NbMoB2", "space_group": "Amm2", "share_of_atoms": 0.5, "formation_energy_eV_per_atom": -0.694, "structure_is_by_analogy": true}], "energy_above_that_mixture_meV_per_atom": 7}, "structure": {"cell": {"a": 6.194, "b": 3.187, "c": 8.556}, "sites": [["Nb", "2a", 0, 0, 0], ["Mo", "2b", 0.5, 0, 0.0022], ["Mo", "4c", 0.2533, 0, 0.2912], ["B", "2a", 0, 0, 0.7064], ["B", "2b", 0.5, 0, 0.707], ["B", "4c", 0.2523, 0, 0.5881]], "relaxed_in": "r²SCAN", "before_relaxation": {"source": "a calculated one from the Materials Project", "space_group": "Amm2", "cell": {"a": 6.204, "b": 3.193, "c": 8.568}, "sites": [["Nb", "2a", 0, 0, 0], ["Mo", "2b", 0.5, 0, 0.0024], ["Mo", "4c", 0.2541, 0, 0.2907], ["B", "2a", 0, 0, 0.7066], ["B", "2b", 0.5, 0, 0.7067], ["B", "4c", 0.2528, 0, 0.5885]]}}, "notes_on_the_results": {"notes": ["No lower state came from starting with parallel spins."]}, "run_times": {"relaxation_and_ground_state": ["The learned potential PET-MAD, first guess at the structure, which DFT may not use (8 atoms): 16 s on 4 vCPUs (AMD EPYC).", "r²SCAN single point, 5 runs (8 atoms): from 7 s (120 k-points, spin-polarised) to 22 s (1,024 k-points) on 4 vCPUs (AMD EPYC), summing to 70 s.", "r²SCAN relaxation (8 atoms, 480 k-points, 6 steps): 9 s on 16 vCPUs (AMD EPYC).", "r²SCAN single point with band energies (8 atoms, 540 k-points, bands at 404 k-points): 8 s on 16 vCPUs (AMD EPYC).", "Together these used 10 vCPU-minutes."]}}